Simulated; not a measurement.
{"material": "VH₂ on GaAs(110)", "family": "metallic compounds on III–V and II–VI semiconductors", "design": {"semiconductor": "GaAs", "face": "(110)", "contact": "VH2"}, "name": "VH₂ on GaAs(110)", "semiconductor": "GaAs", "semiconductor_face": "(110)", "contact": "VH2", "contact_structure": "relaxed from COD 1538936", "contact_space_group": "Fm-3m", "spin": "none, so any magnetic order is left out", "terminating_element": null, "segregated_element": null, "method": "Periodic cells of alternating semiconductor and contact, each with two interfaces and its own orientation of the contact, which takes the strain. The learned potential PET-MAD chose each cell's endings and arrangement. Our DFT code then relaxed all but the semiconductor's middle in r²SCAN (PAW, 480 eV). A barrier joins r²SCAN's Fermi level to the bulk's HSE06 band edges through the electrostatic potential in that middle, with spin–orbit coupling in the valence edge. It and the interface energy are means of the cell's two interfaces. The interface energy is against the bulk semiconductor and the strained contact, whose strain energy is the learned potential's, at the chemical potentials given, and against the pure element for any added atoms. A relaxation has settled once its forces are under 0.12 eV/Å and the next step promises under 0.03 eV, or once they are under 0.35 eV/Å and two steps have gained under 0.03 eV.", "check_against_measurements": {"summary": "This method failed its comparison with measurements on such contacts. Against 47 published barriers of cleanly laid contacts on III–V crystals, nearly all pure metals and two on an antimony-covered face, it was 0.30 eV off (root mean square), and 0.19 eV too low on average. The difference between two contacts on one crystal was 0.22 eV off, which is worse than the 0.17 eV of predicting none, though the difference between two semiconductors under one metal did beat that. These compounds, the ordered alloys and interface energies are unchecked. So these values are this method's, and aren't known to be a real contact's.", "properties": {}}, "notes": ["arsenic's chemical potential is against its layers as r²SCAN relaxed them, which lie much further apart than in grey arsenic", "every interface is clean and at 0 K; the search lets the outer 3 to 4 Å of each crystal mix, which for a reactive metal can take up most or all of the contact, as that may be only 11 Å thick", "the search is short and can miss the lowest arrangement, and the barriers have no image lowering or band bending", "the k-mesh is shifted to leave out the zone's centre, so states at a band's very edge aren't sampled; a negative barrier means that the Fermi level lies in the band, and its size is rough", "VASP supplied the band edges' small steps from the k-mesh to the true extrema, and the spin–orbit shift"], "caution": "Some of these results are doubtful; see the notes after them.", "electron_barrier_eV": 0.21, "hole_barrier_eV": 1.01, "hse06_band_gap_eV": 1.23, "interface_energy_J_per_m2": 1.07, "values_are": "means over the cells", "cells_without_a_result": 0, "barrier_standard_error_eV": 0.1, "barrier_standard_error_is": "from the 0.14 eV by which such a contact's cells usually scatter", "chemical_potentials_against_the_elements_eV": {"Ga": -0.45, "As": -0.45, "V": -0.35, "H": -0.18}, "cells": [{"contact_face": "(100)", "contact_strains_percent": [1.6, -4.2], "area_angstrom2": 68.2, "formula": "H96As43Ga42V59", "electron_barrier_eV": 0.2, "hole_barrier_eV": 1.03, "interface_energy_J_per_m2": 1.04, "rough_electron_barriers_at_the_semiconductors_upper_and_lower_faces_from_the_field_in_its_middle_eV": [0.26, 0.14], "k_mesh": [6, 2, 1], "largest_force_eV_per_angstrom": 0.117, "relaxation_settled": true, "thickest_mixed_layer_angstrom": 0.0, "contact_atoms": 155, "contact_atoms_over_3.6_angstrom_from_the_semiconductors": 104, "structure_from_the_learned_potential": {"lattice_angstrom": [[0.0, 5.671, 0.0], [-12.029, 0.0, 0.0], [3.01, 2.657, 42.542]], "species": ["H", "H", "H", "H", "H", "H", "H", "H", "H", "H", "H", "H", "H", "H", "H", "H", "V", "V", "V", "V", "V", "V", "V", "V", "H", "H", "H", "H", "H", "H", "H", "H", "H", "H", "H", "H", "H", "H", "H", "H", "V", "V", "V", "V", "V", "V", "V", "V", "V", "Ga", "Ga", "Ga", "V", "As", "As", "As", "As", "As", "As", "Ga", "Ga", "Ga", "Ga", "Ga", "Ga", "As", "As", "As", "Ga", "As", "Ga", "As", "Ga", "As", "Ga", "As", "Ga", "As", "Ga", "As", "Ga", "As", "Ga", "As", "Ga", "As", "Ga", "As", "Ga", "As", "Ga", "As", "Ga", "As", "Ga", "As", "Ga", "As", "Ga", "As", "Ga", "As", "Ga", "As", "Ga", "As", "Ga", "As", "Ga", "As", "As", "As", "As", "Ga", "Ga", "Ga", "Ga", "Ga", "Ga", "As", "As", "As", "As", "Ga", "Ga", "Ga", "As", "As", "Ga", "V", "As", "As", "Ga", "Ga", "As", "As", "V", "V", "V", "V", "V", "V", "V", "V", "H", "H", "H", "H", "H", "H", "H", "H", "H", "H", "H", "H", "H", "H", "H", "H", "V", "V", "V", "V", "V", "V", "V", "V", "H", "H", "H", "H", "H", "H", "H", "H", "H", "H", "H", "H", "H", "H", "H", "H", "V", "V", "V", "V", "V", "V", "V", "V", "H", "H", "H", "H", "H", "H", "H", "H", "H", "H", "H", "H", "H", "H", "H", "H", "V", "V", "V", "V", "V", "V", "V", "V", "H", "H", "H", "H", "H", "H", "H", "H", "H", "H", "H", "H", "H", "H", "H", "H", "V", "V", "V", "V", "V", "V", "V", "V"], "cartesian_positions_angstrom": [[-6.014, 3.475, -17.15], [-6.014, 0.642, -17.149], [-9.026, 3.461, -17.129], [-3.004, 3.461, -17.13], [-9.027, 0.636, -17.127], [-3.002, 0.636, -17.128], [-0.001, 3.454, -17.117], [-0.0, 0.63, -17.115], [-7.524, 4.886, -17.072], [-4.501, 4.886, -17.072], [-10.528, 4.881, -17.058], [-1.497, 4.88, -17.059], [-7.532, 2.05, -17.063], [-4.494, 2.05, -17.064], [-10.534, 2.044, -17.046], [-1.492, 2.044, -17.048], [-6.014, 4.895, -16.061], [-6.013, 2.063, -16.063], [-9.02, 4.884, -16.049], [-3.005, 4.884, -16.05], [0.001, 4.875, -16.028], [-9.041, 2.052, -16.023], [-2.985, 2.052, -16.023], [0.0, 2.046, -15.995], [-4.507, 4.894, -15.056], [-7.523, 4.893, -15.054], [-7.505, 2.067, -15.044], [-4.526, 2.067, -15.042], [-10.527, 4.865, -15.028], [-1.501, 4.863, -15.028], [-6.015, 0.654, -14.979], [-1.513, 2.041, -14.964], [-6.014, 3.475, -14.968], [-10.519, 2.042, -14.962], [-9.038, 0.622, -14.935], [-2.991, 0.621, -14.935], [-9.031, 3.473, -14.928], [-2.996, 3.473, -14.928], [0.002, 0.607, -14.924], [0.002, 3.47, -14.906], [-7.49, 0.651, -13.932], [-4.528, 3.476, -13.929], [-7.498, 3.472, -13.929], [-4.541, 0.646, -13.933], [-10.538, 0.557, -13.856], [-10.52, 3.519, -13.851], [-1.505, 3.515, -13.85], [-1.489, 0.558, -13.857], [-6.006, 5.058, -12.433], [-2.919, 2.046, -12.358], [-9.109, 2.049, -12.354], [-6.013, 2.167, -12.307], [-0.006, 1.927, -12.332], [0.002, 4.811, -12.314], [-3.301, 4.863, -12.309], [-8.721, 4.861, -12.309], [-6.011, 1.198, -10.055], [-1.992, 1.597, -10.044], [-10.024, 1.594, -10.041], [-12.024, 5.782, -10.02], [-3.859, 5.619, -9.975], [-8.161, 5.614, -9.977], [-6.013, 2.765, -8.055], [-1.988, 2.881, -7.973], [-10.035, 2.881, -7.971], [0.002, 4.312, -8.054], [-4.012, 4.201, -8.021], [-8.012, 4.202, -8.019], [0.0, 0.0, -6.015], [-2.005, 1.418, -6.015], [-8.019, 0.0, -6.015], [-10.024, 1.418, -6.015], [-4.01, 0.0, -6.015], [-6.015, 1.418, -6.015], [-10.024, 2.835, -4.01], [0.0, 4.253, -4.01], [-6.015, 2.835, -4.01], [-8.019, 4.253, -4.01], [-2.005, 2.835, -4.01], [-4.01, 4.253, -4.01], [-8.019, 0.0, -2.005], [-10.024, 1.418, -2.005], [-4.01, 0.0, -2.005], [-6.015, 1.418, -2.005], [0.0, 0.0, -2.005], [-2.005, 1.418, -2.005], [-6.015, 2.835, 0.0], [-8.019, 4.253, 0.0], [-2.005, 2.835, 0.0], [-4.01, 4.253, 0.0], [-10.024, 2.835, 0.0], [-12.029, 4.253, 0.0], [-4.01, 0.0, 2.005], [-6.015, 1.418, 2.005], [0.0, 0.0, 2.005], [-2.005, 1.418, 2.005], [-8.019, 0.0, 2.005], [-10.024, 1.418, 2.005], [-2.005, 2.835, 4.01], [-4.01, 4.253, 4.01], [-10.024, 2.835, 4.01], [-12.029, 4.253, 4.01], [-6.015, 2.835, 4.01], [-8.019, 4.253, 4.01], [0.0, 0.0, 6.015], [-2.005, 1.418, 6.015], [-8.019, 0.0, 6.015], [-10.024, 1.418, 6.015], [-4.01, 0.0, 6.015], [-6.015, 1.418, 6.015], [-4.013, 4.244, 8.022], [-8.02, 4.244, 8.022], [-12.031, 4.25, 8.028], [-6.017, 2.851, 7.995], [-1.997, 2.828, 8.018], [-10.036, 2.828, 8.019], [-4.022, 5.697, 9.984], [-8.013, 5.698, 9.984], [-12.032, 5.624, 10.059], [-6.017, 1.447, 10.025], [-2.014, 1.365, 10.022], [-10.022, 1.366, 10.023], [-12.034, 4.064, 11.952], [-2.146, 2.764, 11.998], [-6.019, 2.863, 12.008], [-9.895, 2.76, 12.001], [-4.049, 4.379, 12.052], [-7.991, 4.374, 12.047], [-12.029, 4.744, 14.269], [-6.012, 4.608, 14.293], [-6.014, 1.827, 14.299], [-2.917, 1.875, 14.328], [-3.11, 4.725, 14.358], [-8.916, 4.723, 14.357], [-9.108, 1.876, 14.332], [-12.026, 1.8, 14.345], [-7.471, 0.498, 15.874], [-7.478, 3.234, 15.877], [-4.56, 0.5, 15.875], [-4.551, 3.233, 15.876], [-1.497, 3.246, 15.903], [-10.532, 3.248, 15.903], [-1.527, 0.471, 15.908], [-10.505, 0.47, 15.908], [-9.012, 3.279, 16.919], [-3.02, 3.278, 16.92], [-8.992, 0.453, 16.922], [-3.042, 0.453, 16.923], [-12.031, 0.452, 16.939], [-12.03, 3.268, 16.951], [-6.016, 0.454, 16.964], [-6.015, 3.272, 16.967], [-4.52, 4.701, 16.989], [-7.511, 4.701, 16.99], [-1.506, 4.693, 17.004], [-10.524, 4.694, 17.004], [-7.501, 1.859, 17.041], [-4.53, 1.86, 17.042], [-1.502, 1.861, 17.054], [-10.529, 1.861, 17.054], [-3.021, 4.7, 18.01], [-9.01, 4.7, 18.01], [-12.03, 4.701, 18.028], [-6.015, 4.702, 18.041], [-9.021, 1.866, 18.044], [-3.008, 1.866, 18.045], [-12.029, 1.859, 18.056], [-6.015, 1.866, 18.059], [-1.509, 4.7, 19.05], [-10.52, 4.7, 19.05], [-4.509, 4.701, 19.06], [-7.52, 4.701, 19.06], [-7.522, 1.865, 19.071], [-4.508, 1.866, 19.071], [-10.521, 1.865, 19.069], [-1.507, 1.865, 19.069], [-9.02, 3.288, 19.126], [-3.008, 3.288, 19.127], [-9.018, 0.441, 19.126], [-3.01, 0.44, 19.127], [-12.028, 3.287, 19.132], [-12.028, 0.436, 19.136], [-6.015, 3.285, 19.143], [-6.014, 0.444, 19.143], [-7.521, 3.288, 20.155], [-4.511, 3.289, 20.155], [-1.507, 3.288, 20.149], [-10.522, 3.288, 20.149], [-7.52, 0.446, 20.154], [-4.512, 0.446, 20.155], [-1.509, 0.446, 20.149], [-10.52, 0.445, 20.148], [-9.022, 3.284, 21.182], [-6.015, 3.284, 21.182], [-3.006, 3.285, 21.179], [-12.028, 3.284, 21.177], [-9.021, 0.448, 21.182], [-6.015, 0.449, 21.183], [-3.007, 0.45, 21.18], [-12.028, 0.449, 21.177], [-7.518, 4.701, 21.249], [-4.511, 4.701, 21.249], [-1.5, 4.701, 21.244], [-10.522, 4.7, 21.245], [-7.517, 1.865, 21.247], [-4.511, 1.866, 21.247], [-1.5, 1.865, 21.243], [-10.521, 1.865, 21.243], [-6.018, 1.869, 22.274], [-3.006, 1.87, 22.272], [-12.025, 1.869, 22.269], [-9.022, 1.868, 22.274], [-6.017, 4.704, 22.274], [-3.006, 4.705, 22.271], [-12.026, 4.704, 22.271], [-9.022, 4.704, 22.275], [-7.519, 1.866, 23.306], [-4.51, 1.871, 23.296], [-1.499, 1.871, 23.294], [-10.522, 1.866, 23.303], [-7.519, 4.702, 23.303], [-4.51, 4.706, 23.296], [-1.499, 4.706, 23.295], [-10.523, 4.702, 23.301], [-6.018, 3.285, 23.367], [-3.004, 3.286, 23.362], [-12.02, 3.284, 23.363], [-9.019, 3.284, 23.367], [-6.018, 0.45, 23.366], [-3.004, 0.451, 23.362], [-12.02, 0.45, 23.362], [-9.019, 0.448, 23.368], [-4.514, 0.455, 24.39], [-1.496, 0.456, 24.389], [-10.52, 0.446, 24.4], [-7.522, 0.447, 24.402], [-4.514, 3.293, 24.39], [-1.496, 3.292, 24.389], [-10.518, 3.289, 24.398], [-7.523, 3.29, 24.4]]}, "structure_relaxed_in_r2scan": {"lattice_angstrom": [[0.0, 5.671, 0.0], [-12.029, 0.0, 0.0], [3.006, 2.65, 42.569]], "species": ["H", "H", "H", "H", "H", "H", "H", "H", "H", "H", "H", "H", "H", "H", "H", "H", "V", "V", "V", "V", "V", "V", "V", "V", "H", "H", "H", "H", "H", "H", "H", "H", "H", "H", "H", "H", "H", "H", "H", "H", "V", "V", "V", "V", "V", "V", "V", "V", "V", "Ga", "Ga", "Ga", "V", "As", "As", "As", "As", "As", "As", "Ga", "Ga", "Ga", "Ga", "Ga", "Ga", "As", "As", "As", "Ga", "As", "Ga", "As", "Ga", "As", "Ga", "As", "Ga", "As", "Ga", "As", "Ga", "As", "Ga", "As", "Ga", "As", "Ga", "As", "Ga", "As", "Ga", "As", "Ga", "As", "Ga", "As", "Ga", "As", "Ga", "As", "Ga", "As", "Ga", "As", "Ga", "As", "Ga", "As", "Ga", "As", "As", "As", "As", "Ga", "Ga", "Ga", "Ga", "Ga", "Ga", "As", "As", "As", "As", "Ga", "Ga", "Ga", "As", "As", "Ga", "V", "As", "As", "Ga", "Ga", "As", "As", "V", "V", "V", "V", "V", "V", "V", "V", "H", "H", "H", "H", "H", "H", "H", "H", "H", "H", "H", "H", "H", "H", "H", "H", "V", "V", "V", "V", "V", "V", "V", "V", "H", "H", "H", "H", "H", "H", "H", "H", "H", "H", "H", "H", "H", "H", "H", "H", "V", "V", "V", "V", "V", "V", "V", "V", "H", "H", "H", "H", "H", "H", "H", "H", "H", "H", "H", "H", "H", "H", "H", "H", "V", "V", "V", "V", "V", "V", "V", "V", "H", "H", "H", "H", "H", "H", "H", "H", "H", "H", "H", "H", "H", "H", "H", "H", "V", "V", "V", "V", "V", "V", "V", "V"], "cartesian_positions_angstrom": [[-6.012, 3.485, -17.166], [-6.013, 0.631, -17.164], [-9.024, 3.463, -17.142], [-3.004, 3.463, -17.144], [-9.024, 0.639, -17.14], [-3.003, 0.639, -17.142], [-0.0, 3.459, -17.122], [0.0, 0.64, -17.121], [-7.528, 4.888, -17.077], [-4.499, 4.888, -17.078], [-10.53, 4.885, -17.066], [-1.497, 4.885, -17.068], [-7.532, 2.054, -17.083], [-4.494, 2.055, -17.085], [-10.532, 2.05, -17.046], [-1.495, 2.05, -17.048], [-6.014, 4.891, -16.07], [-6.014, 2.062, -16.112], [-9.032, 4.883, -16.058], [-2.994, 4.884, -16.057], [0.001, 4.883, -16.046], [-9.018, 2.054, -16.044], [-3.01, 2.054, -16.043], [0.002, 2.05, -16.016], [-4.51, 4.898, -15.058], [-7.518, 4.898, -15.057], [-7.491, 2.07, -15.041], [-4.539, 2.071, -15.041], [-10.534, 4.879, -15.022], [-1.492, 4.878, -15.019], [-6.016, 0.658, -15.01], [-1.5, 2.046, -14.966], [-6.015, 3.471, -14.987], [-10.527, 2.046, -14.962], [-9.039, 0.628, -14.917], [-2.99, 0.629, -14.916], [-9.032, 3.475, -14.915], [-2.996, 3.475, -14.913], [0.002, 0.62, -14.928], [0.002, 3.465, -14.915], [-7.472, 0.653, -13.954], [-4.548, 3.48, -13.95], [-7.482, 3.477, -13.951], [-4.56, 0.652, -13.954], [-10.555, 0.56, -13.869], [-10.544, 3.528, -13.874], [-1.483, 3.521, -13.873], [-1.47, 0.565, -13.867], [-6.013, 5.023, -12.46], [-2.911, 2.08, -12.334], [-9.125, 2.081, -12.331], [-6.013, 2.141, -12.288], [-0.011, 1.951, -12.304], [-0.001, 4.823, -12.302], [-3.326, 4.878, -12.314], [-8.702, 4.875, -12.312], [-6.011, 1.225, -10.026], [-1.988, 1.566, -10.03], [-10.031, 1.562, -10.026], [-12.025, 5.721, -10.017], [-3.863, 5.619, -9.974], [-8.157, 5.617, -9.973], [-6.012, 2.759, -8.055], [-1.99, 2.874, -7.985], [-10.034, 2.875, -7.984], [0.002, 4.3, -8.023], [-4.018, 4.204, -8.005], [-8.006, 4.204, -8.004], [0.0, 0.0, -6.015], [-2.005, 1.418, -6.015], [-8.019, 0.0, -6.015], [-10.024, 1.418, -6.015], [-4.01, 0.0, -6.015], [-6.015, 1.418, -6.015], [-10.024, 2.835, -4.01], [0.0, 4.253, -4.01], [-6.015, 2.835, -4.01], [-8.019, 4.253, -4.01], [-2.005, 2.835, -4.01], [-4.01, 4.253, -4.01], [-8.019, 0.0, -2.005], [-10.024, 1.418, -2.005], [-4.01, 0.0, -2.005], [-6.015, 1.418, -2.005], [0.0, 0.0, -2.005], [-2.005, 1.418, -2.005], [-6.015, 2.835, 0.0], [-8.019, 4.253, 0.0], [-2.005, 2.835, 0.0], [-4.01, 4.253, 0.0], [-10.024, 2.835, 0.0], [-12.029, 4.253, 0.0], [-4.01, 0.0, 2.005], [-6.015, 1.418, 2.005], [0.0, 0.0, 2.005], [-2.005, 1.418, 2.005], [-8.019, 0.0, 2.005], [-10.024, 1.418, 2.005], [-2.005, 2.835, 4.01], [-4.01, 4.253, 4.01], [-10.024, 2.835, 4.01], [-12.029, 4.253, 4.01], [-6.015, 2.835, 4.01], [-8.019, 4.253, 4.01], [0.0, 0.0, 6.015], [-2.005, 1.418, 6.015], [-8.019, 0.0, 6.015], [-10.024, 1.418, 6.015], [-4.01, 0.0, 6.015], [-6.015, 1.418, 6.015], [-4.013, 4.245, 8.012], [-8.018, 4.245, 8.012], [-12.03, 4.256, 8.021], [-6.016, 2.849, 7.999], [-1.998, 2.834, 8.026], [-10.034, 2.834, 8.026], [-4.024, 5.688, 9.99], [-8.01, 5.688, 9.991], [-12.031, 5.627, 10.066], [-6.017, 1.439, 10.002], [-2.009, 1.362, 10.003], [-10.025, 1.362, 10.003], [-12.032, 4.07, 11.939], [-2.135, 2.742, 12.001], [-6.017, 2.82, 12.008], [-9.9, 2.742, 12.002], [-4.044, 4.344, 12.024], [-7.991, 4.343, 12.024], [-12.032, 4.743, 14.27], [-6.015, 4.666, 14.316], [-6.016, 1.847, 14.292], [-2.908, 1.9, 14.329], [-3.133, 4.761, 14.327], [-8.896, 4.76, 14.33], [-9.122, 1.901, 14.332], [-12.028, 1.761, 14.318], [-7.477, 0.523, 15.888], [-7.484, 3.232, 15.882], [-4.553, 0.523, 15.886], [-4.545, 3.232, 15.88], [-1.503, 3.248, 15.93], [-10.528, 3.25, 15.932], [-1.532, 0.474, 15.937], [-10.5, 0.474, 15.938], [-9.008, 3.293, 16.914], [-3.022, 3.294, 16.914], [-8.988, 0.449, 16.921], [-3.043, 0.448, 16.922], [-12.031, 0.443, 16.926], [-12.03, 3.276, 16.933], [-6.014, 0.46, 16.941], [-6.014, 3.278, 16.941], [-4.526, 4.707, 16.963], [-7.505, 4.707, 16.963], [-1.509, 4.695, 16.998], [-10.522, 4.696, 16.998], [-7.502, 1.878, 17.032], [-4.527, 1.878, 17.031], [-1.503, 1.864, 17.046], [-10.529, 1.865, 17.046], [-3.015, 4.702, 18.048], [-9.014, 4.702, 18.045], [-12.029, 4.701, 18.042], [-6.016, 4.706, 18.026], [-9.022, 1.87, 18.047], [-3.007, 1.87, 18.048], [-12.03, 1.861, 18.054], [-6.014, 1.874, 18.049], [-1.508, 4.701, 19.051], [-10.521, 4.701, 19.05], [-4.517, 4.704, 19.048], [-7.513, 4.704, 19.048], [-7.522, 1.868, 19.06], [-4.508, 1.868, 19.06], [-10.523, 1.866, 19.063], [-1.507, 1.866, 19.063], [-9.023, 3.288, 19.131], [-3.007, 3.288, 19.133], [-9.02, 0.449, 19.129], [-3.01, 0.448, 19.131], [-12.028, 3.284, 19.128], [-12.028, 0.442, 19.13], [-6.016, 3.294, 19.127], [-6.016, 0.446, 19.126], [-7.519, 3.289, 20.147], [-4.514, 3.29, 20.146], [-1.499, 3.288, 20.15], [-10.528, 3.287, 20.15], [-7.517, 0.448, 20.147], [-4.516, 0.448, 20.147], [-1.502, 0.446, 20.149], [-10.525, 0.445, 20.148], [-9.022, 3.284, 21.178], [-6.016, 3.287, 21.175], [-3.008, 3.287, 21.175], [-12.028, 3.285, 21.179], [-9.021, 0.45, 21.179], [-6.016, 0.449, 21.176], [-3.009, 0.451, 21.176], [-12.028, 0.449, 21.176], [-7.521, 4.703, 21.249], [-4.514, 4.704, 21.251], [-1.502, 4.702, 21.252], [-10.521, 4.702, 21.25], [-7.521, 1.868, 21.247], [-4.513, 1.869, 21.246], [-1.502, 1.867, 21.246], [-10.523, 1.866, 21.246], [-6.02, 1.868, 22.277], [-3.008, 1.871, 22.276], [-12.024, 1.868, 22.274], [-9.022, 1.868, 22.284], [-6.021, 4.703, 22.28], [-3.009, 4.705, 22.279], [-12.023, 4.704, 22.276], [-9.02, 4.702, 22.279], [-7.52, 1.866, 23.314], [-4.512, 1.868, 23.304], [-1.502, 1.868, 23.3], [-10.523, 1.866, 23.31], [-7.519, 4.701, 23.313], [-4.515, 4.703, 23.304], [-1.499, 4.703, 23.3], [-10.524, 4.701, 23.308], [-6.023, 3.285, 23.381], [-3.007, 3.286, 23.374], [-12.02, 3.285, 23.376], [-9.021, 3.285, 23.381], [-6.023, 0.45, 23.38], [-3.008, 0.453, 23.373], [-12.02, 0.45, 23.376], [-9.021, 0.449, 23.381], [-4.515, 0.451, 24.402], [-1.498, 0.452, 24.397], [-10.518, 0.445, 24.41], [-7.526, 0.444, 24.415], [-4.515, 3.283, 24.403], [-1.499, 3.284, 24.398], [-10.518, 3.288, 24.41], [-7.526, 3.288, 24.415]]}}, {"contact_face": "(111)", "contact_strains_percent": [4.2, -4.2], "area_angstrom2": 91.0, "formula": "H132As56Ga56V72", "electron_barrier_eV": 0.23, "hole_barrier_eV": 1.0, "interface_energy_J_per_m2": 1.1, "k_mesh": [6, 2, 1], "largest_force_eV_per_angstrom": 0.092, "relaxation_settled": true, "thickest_mixed_layer_angstrom": 0.0, "contact_atoms": 204, "contact_atoms_over_3.6_angstrom_from_the_semiconductors": 144, "structure_from_the_learned_potential": {"lattice_angstrom": [[0.0, 5.671, 0.0], [-16.039, 0.0, 0.0], [-3.006, -1.017, 42.466]], "species": ["V", "V", "V", "V", "V", "V", "V", "V", "V", "V", "V", "V", "H", "H", "H", "H", "H", "H", "H", "H", "H", "H", "H", "H", "H", "H", "H", "H", "H", "H", "H", "H", "H", "H", "H", "H", "V", "V", "V", "V", "V", "V", "V", "V", "V", "V", "V", "V", "H", "H", "H", "H", "H", "H", "As", "As", "As", "Ga", "As", "Ga", "Ga", "Ga", "Ga", "As", "Ga", "Ga", "As", "As", "Ga", "As", "As", "As", "As", "As", "Ga", "Ga", "Ga", "Ga", "Ga", "Ga", "Ga", "Ga", "As", "As", "As", "As", "Ga", "As", "Ga", "As", "Ga", "As", "Ga", "As", "Ga", "As", "Ga", "As", "Ga", "As", "Ga", "As", "Ga", "As", "Ga", "As", "Ga", "As", "Ga", "As", "Ga", "As", "Ga", "As", "Ga", "As", "Ga", "As", "Ga", "As", "Ga", "As", "Ga", "As", "Ga", "As", "Ga", "As", "Ga", "As", "Ga", "As", "Ga", "As", "Ga", "As", "Ga", "As", "Ga", "As", "Ga", "As", "As", "As", "As", "Ga", "As", "Ga", "Ga", "Ga", "Ga", "As", "Ga", "As", "Ga", "As", "Ga", "As", "Ga", "Ga", "As", "As", "As", "Ga", "Ga", "As", "H", "H", "H", "H", "H", "H", "V", "V", "V", "V", "V", "V", "V", "V", "V", "V", "V", "V", "H", "H", "H", "H", "H", "H", "H", "H", "H", "H", "H", "H", "H", "H", "H", "H", "H", "H", "H", "H", "H", "H", "H", "H", "V", "V", "V", "V", "V", "V", "V", "V", "V", "V", "V", "V", "H", "H", "H", "H", "H", "H", "H", "H", "H", "H", "H", "H", "H", "H", "H", "H", "H", "H", "H", "H", "H", "H", "H", "H", "V", "V", "V", "V", "V", "V", "V", "V", "V", "V", "V", "V", "H", "H", "H", "H", "H", "H", "H", "H", "H", "H", "H", "H", "H", "H", "H", "H", "H", "H", "H", "H", "H", "H", "H", "H", "V", "V", "V", "V", "V", "V", "V", "V", "V", "V", "V", "V", "H", "H", "H", "H", "H", "H", "H", "H", "H", "H", "H", "H", "H", "H", "H", "H", "H", "H", "H", "H", "H", "H", "H", "H"], "cartesian_positions_angstrom": [[-0.996, 4.013, -18.63], [-14.355, 5.427, -18.607], [-9.01, 5.381, -18.614], [-6.306, 3.969, -18.627], [-6.305, 1.139, -18.623], [-0.999, 1.16, -18.604], [-14.334, 2.575, -18.596], [-9.031, 2.537, -18.601], [-3.655, 5.409, -18.574], [-11.685, 3.98, -18.538], [-3.664, 2.559, -18.554], [-11.675, 1.15, -18.514], [-7.262, 2.55, -18.085], [-7.255, 5.382, -18.077], [-15.292, 4.002, -18.041], [-1.913, 2.585, -18.02], [-15.29, 1.17, -18.016], [-9.942, 3.955, -17.992], [-1.916, 5.416, -17.977], [-4.583, 3.986, -17.976], [-12.633, 5.402, -17.947], [-9.934, 1.119, -17.946], [-4.582, 1.138, -17.927], [-12.612, 2.564, -17.888], [-9.021, 5.329, -16.836], [-6.308, 3.956, -16.831], [-0.989, 4.036, -16.815], [-14.401, 5.451, -16.795], [-6.253, 1.123, -16.818], [-0.971, 1.149, -16.791], [-9.04, 2.493, -16.789], [-14.292, 2.581, -16.774], [-3.618, 5.408, -16.759], [-11.699, 4.004, -16.709], [-3.672, 2.54, -16.727], [-11.675, 1.135, -16.674], [-15.318, 3.978, -16.28], [-7.248, 2.512, -16.295], [-7.288, 5.4, -16.275], [-1.929, 2.59, -16.214], [-15.291, 1.223, -16.193], [-9.961, 3.943, -16.156], [-1.881, 5.434, -16.135], [-12.727, 5.435, -16.116], [-4.628, 3.991, -16.119], [-9.945, 0.995, -16.072], [-12.597, 2.571, -15.993], [-4.521, 1.12, -15.978], [-8.152, 3.921, -15.568], [-5.629, 5.38, -15.53], [-8.119, 1.13, -15.537], [-0.176, 2.625, -15.493], [-13.627, 4.004, -15.418], [-2.819, 3.987, -15.429], [-5.737, 2.523, -14.406], [-10.651, 2.446, -14.279], [-13.776, 1.201, -14.212], [-0.06, 5.461, -14.229], [-2.418, 1.326, -14.181], [-11.253, 5.133, -14.173], [-8.545, 5.224, -14.138], [-4.141, 5.214, -13.964], [-13.919, 2.754, -12.173], [-15.984, 4.153, -12.172], [-1.982, 2.742, -12.072], [-6.006, 2.917, -11.996], [-8.084, 4.233, -11.96], [-12.03, 4.35, -11.95], [-10.124, 2.882, -11.852], [-3.944, 4.212, -11.821], [-14.062, 1.439, -10.084], [-6.018, 1.401, -10.07], [-1.94, 1.388, -10.042], [-10.044, 1.372, -9.983], [-16.001, 5.598, -10.1], [-8.029, 5.678, -9.983], [-12.087, 5.713, -9.944], [-3.965, 5.724, -9.922], [-6.014, 2.824, -8.026], [-14.054, 2.822, -8.022], [-1.971, 2.834, -8.016], [-10.03, 2.844, -8.0], [-16.027, 4.259, -8.044], [-8.014, 4.24, -8.013], [-12.048, 4.234, -8.009], [-3.999, 4.231, -8.001], [-12.029, 0.0, -6.015], [-14.034, 1.418, -6.015], [-8.019, 0.0, -6.015], [-10.024, 1.418, -6.015], [-4.01, 0.0, -6.015], [-6.015, 1.418, -6.015], [0.0, 0.0, -6.015], [-2.005, 1.418, -6.015], [-10.024, 2.835, -4.01], [-12.029, 4.253, -4.01], [-6.015, 2.835, -4.01], [-8.019, 4.253, -4.01], [-2.005, 2.835, -4.01], [-4.01, 4.253, -4.01], [-14.034, 2.835, -4.01], [0.0, 4.253, -4.01], [-8.019, 0.0, -2.005], [-10.024, 1.418, -2.005], [-4.01, 0.0, -2.005], [-6.015, 1.418, -2.005], [0.0, 0.0, -2.005], [-2.005, 1.418, -2.005], [-12.029, 0.0, -2.005], [-14.034, 1.418, -2.005], [-6.015, 2.835, 0.0], [-8.019, 4.253, 0.0], [-2.005, 2.835, 0.0], [-4.01, 4.253, 0.0], [-14.034, 2.835, 0.0], [0.0, 4.253, 0.0], [-10.024, 2.835, 0.0], [-12.029, 4.253, 0.0], [-4.01, 0.0, 2.005], [-6.015, 1.418, 2.005], [0.0, 0.0, 2.005], [-2.005, 1.418, 2.005], [-12.029, 0.0, 2.005], [-14.034, 1.418, 2.005], [-8.019, 0.0, 2.005], [-10.024, 1.418, 2.005], [-2.005, 2.835, 4.01], [-4.01, 4.253, 4.01], [-14.034, 2.835, 4.01], [0.0, 4.253, 4.01], [-10.024, 2.835, 4.01], [-12.029, 4.253, 4.01], [-6.015, 2.835, 4.01], [-8.019, 4.253, 4.01], [0.0, 0.0, 6.015], [-2.005, 1.418, 6.015], [-12.029, 0.0, 6.015], [-14.034, 1.418, 6.015], [-8.019, 0.0, 6.015], [-10.024, 1.418, 6.015], [-4.01, 0.0, 6.015], [-6.015, 1.418, 6.015], [-12.067, 4.205, 7.992], [-8.019, 4.211, 8.007], [-3.96, 4.295, 8.055], [-5.957, 2.933, 7.901], [-0.02, 4.266, 8.095], [-10.051, 2.856, 7.968], [-14.07, 2.819, 8.01], [-2.003, 2.807, 8.055], [-7.959, 5.724, 9.882], [-6.02, 1.495, 9.831], [-11.987, 5.579, 9.977], [-10.018, 1.338, 9.898], [-4.092, 5.669, 10.1], [-13.99, 1.372, 10.019], [-0.02, 5.688, 10.131], [-2.058, 1.45, 10.174], [-13.807, 2.617, 12.085], [-6.41, 2.262, 12.08], [-11.814, 4.288, 12.136], [-15.696, 4.397, 12.237], [-4.452, 4.347, 12.238], [-2.092, 2.815, 12.257], [-10.22, 1.734, 12.242], [-7.569, 5.576, 12.352], [-8.395, 2.98, 12.894], [-2.018, 5.777, 13.495], [-4.573, 1.506, 13.48], [-12.868, 5.947, 13.509], [-15.409, 1.51, 13.527], [-10.008, 4.398, 13.677], [-13.718, 4.37, 13.979], [-5.622, 5.733, 14.006], [-8.26, 1.663, 14.043], [-11.071, 5.816, 14.121], [-0.324, 2.956, 14.182], [-2.942, 4.352, 14.19], [-5.47, 2.954, 14.18], [-0.276, 5.752, 14.228], [-8.288, 4.268, 14.208], [-11.048, 3.017, 14.228], [-13.717, 1.592, 14.317], [-2.901, 1.425, 14.338], [-6.52, 4.329, 14.71], [-9.243, 5.871, 14.718], [-6.531, 1.53, 14.715], [-14.639, 3.052, 14.796], [-11.977, 1.595, 14.786], [-14.607, 5.742, 14.807], [-3.938, 5.707, 14.804], [-1.234, 4.333, 14.826], [-12.035, 4.402, 14.81], [-9.31, 2.894, 14.814], [-1.197, 1.532, 14.852], [-3.801, 2.923, 14.843], [-5.629, 5.787, 15.91], [-8.312, 1.553, 15.93], [-13.682, 4.39, 15.955], [-11.015, 5.811, 15.97], [-0.294, 2.957, 16.018], [-8.325, 4.389, 16.006], [-2.956, 4.368, 16.034], [-0.296, 5.789, 16.043], [-5.605, 2.954, 16.006], [-11.006, 2.978, 16.045], [-2.947, 1.534, 16.09], [-13.683, 1.544, 16.092], [-9.267, 5.819, 16.538], [-6.578, 1.534, 16.536], [-6.572, 4.383, 16.541], [-14.599, 2.984, 16.614], [-11.946, 4.399, 16.605], [-11.936, 1.553, 16.608], [-3.911, 5.777, 16.621], [-1.22, 4.369, 16.637], [-14.607, 5.773, 16.632], [-9.259, 2.948, 16.607], [-3.888, 2.963, 16.644], [-1.21, 1.546, 16.662], [-7.516, 5.797, 17.17], [-7.497, 2.955, 17.187], [-10.193, 1.541, 17.204], [-12.867, 5.803, 17.228], [-10.186, 4.39, 17.199], [-12.859, 2.976, 17.228], [-15.514, 1.546, 17.244], [-2.157, 5.787, 17.241], [-15.534, 4.373, 17.242], [-2.152, 2.959, 17.247], [-4.842, 1.532, 17.208], [-4.846, 4.37, 17.212], [-9.239, 2.965, 18.412], [-9.241, 5.798, 18.38], [-11.914, 4.383, 18.422], [-14.582, 2.96, 18.436], [-11.918, 1.547, 18.424], [-14.584, 5.8, 18.443], [-1.216, 4.38, 18.449], [-3.897, 2.961, 18.443], [-1.214, 1.543, 18.461], [-3.895, 5.796, 18.43], [-6.57, 4.379, 18.378], [-6.567, 1.544, 18.376], [-10.171, 4.387, 19.005], [-10.166, 1.544, 19.017], [-12.844, 5.8, 19.044], [-15.515, 4.381, 19.05], [-12.846, 2.967, 19.039], [-15.509, 1.547, 19.049], [-2.156, 5.798, 19.04], [-4.834, 4.381, 19.033], [-2.15, 2.963, 19.05], [-4.835, 1.543, 19.022], [-7.498, 5.799, 18.989], [-7.492, 2.962, 18.996], [-8.421, 1.542, 19.615], [-8.422, 4.38, 19.613], [-11.095, 2.962, 19.63], [-13.767, 1.545, 19.658], [-11.096, 5.798, 19.632], [-13.771, 4.38, 19.657], [-0.405, 2.961, 19.657], [-3.089, 1.543, 19.646], [-0.407, 5.796, 19.657], [-3.089, 4.378, 19.645], [-5.76, 2.96, 19.631], [-5.764, 5.796, 19.632], [-10.154, 4.376, 20.826], [-10.154, 1.542, 20.83], [-12.836, 5.796, 20.856], [-15.503, 4.383, 20.862], [-12.837, 2.961, 20.854], [-15.5, 1.548, 20.865], [-2.136, 5.804, 20.853], [-4.822, 4.384, 20.842], [-2.137, 2.968, 20.857], [-4.82, 1.548, 20.839], [-7.483, 5.797, 20.817], [-7.485, 2.962, 20.82], [-11.086, 5.794, 21.451], [-11.089, 2.959, 21.445], [-13.768, 1.544, 21.479], [-0.39, 5.804, 21.467], [-13.77, 4.381, 21.476], [-0.394, 2.968, 21.469], [-3.072, 1.551, 21.457], [-5.754, 5.804, 21.455], [-3.077, 4.39, 21.453], [-5.757, 2.966, 21.453], [-8.412, 1.544, 21.426], [-8.409, 4.381, 21.428], [-9.339, 2.958, 22.033], [-9.34, 5.794, 22.035], [-12.017, 4.373, 22.047], [-14.692, 2.962, 22.096], [-12.018, 1.539, 22.054], [-14.692, 5.794, 22.107], [-1.326, 4.386, 22.058], [-4.008, 2.968, 22.039], [-1.327, 1.548, 22.065], [-4.009, 5.806, 22.053], [-6.677, 4.382, 22.063], [-6.676, 1.548, 22.072], [-11.073, 5.786, 23.25], [-11.075, 2.94, 23.248], [-13.77, 1.541, 23.291], [-0.364, 5.814, 23.285], [-13.768, 4.38, 23.289], [-0.377, 2.98, 23.284], [-3.057, 1.562, 23.26], [-5.74, 5.804, 23.266], [-3.056, 4.406, 23.256], [-5.745, 2.968, 23.261], [-8.38, 1.535, 23.246], [-8.38, 4.375, 23.247]]}, "structure_relaxed_in_r2scan": {"lattice_angstrom": [[0.0, 5.671, 0.0], [-16.039, 0.0, 0.0], [-2.935, -1.008, 42.432]], "species": ["V", "V", "V", "V", "V", "V", "V", "V", "V", "V", "V", "V", "H", "H", "H", "H", "H", "H", "H", "H", "H", "H", "H", "H", "H", "H", "H", "H", "H", "H", "H", "H", "H", "H", "H", "H", "V", "V", "V", "V", "V", "V", "V", "V", "V", "V", "V", "V", "H", "H", "H", "H", "H", "H", "As", "As", "As", "Ga", "As", "Ga", "Ga", "Ga", "Ga", "As", "Ga", "Ga", "As", "As", "Ga", "As", "As", "As", "As", "As", "Ga", "Ga", "Ga", "Ga", "Ga", "Ga", "Ga", "Ga", "As", "As", "As", "As", "Ga", "As", "Ga", "As", "Ga", "As", "Ga", "As", "Ga", "As", "Ga", "As", "Ga", "As", "Ga", "As", "Ga", "As", "Ga", "As", "Ga", "As", "Ga", "As", "Ga", "As", "Ga", "As", "Ga", "As", "Ga", "As", "Ga", "As", "Ga", "As", "Ga", "As", "Ga", "As", "Ga", "As", "Ga", "As", "Ga", "As", "Ga", "As", "Ga", "As", "Ga", "As", "Ga", "As", "Ga", "As", "As", "As", "As", "Ga", "As", "Ga", "Ga", "Ga", "Ga", "As", "Ga", "As", "Ga", "As", "Ga", "As", "Ga", "Ga", "As", "As", "As", "Ga", "Ga", "As", "H", "H", "H", "H", "H", "H", "V", "V", "V", "V", "V", "V", "V", "V", "V", "V", "V", "V", "H", "H", "H", "H", "H", "H", "H", "H", "H", "H", "H", "H", "H", "H", "H", "H", "H", "H", "H", "H", "H", "H", "H", "H", "V", "V", "V", "V", "V", "V", "V", "V", "V", "V", "V", "V", "H", "H", "H", "H", "H", "H", "H", "H", "H", "H", "H", "H", "H", "H", "H", "H", "H", "H", "H", "H", "H", "H", "H", "H", "V", "V", "V", "V", "V", "V", "V", "V", "V", "V", "V", "V", "H", "H", "H", "H", "H", "H", "H", "H", "H", "H", "H", "H", "H", "H", "H", "H", "H", "H", "H", "H", "H", "H", "H", "H", "V", "V", "V", "V", "V", "V", "V", "V", "V", "V", "V", "V", "H", "H", "H", "H", "H", "H", "H", "H", "H", "H", "H", "H", "H", "H", "H", "H", "H", "H", "H", "H", "H", "H", "H", "H"], "cartesian_positions_angstrom": [[-1.021, 3.995, -18.611], [-14.385, 5.41, -18.573], [-9.044, 5.37, -18.607], [-6.355, 3.956, -18.615], [-6.35, 1.131, -18.615], [-1.029, 1.146, -18.564], [-14.37, 2.566, -18.554], [-9.057, 2.534, -18.598], [-3.692, 5.394, -18.558], [-11.708, 3.97, -18.528], [-3.696, 2.549, -18.546], [-11.707, 1.142, -18.499], [-7.296, 2.54, -18.072], [-7.303, 5.376, -18.08], [-15.331, 3.994, -17.999], [-1.958, 2.566, -17.979], [-15.327, 1.153, -17.985], [-9.974, 3.949, -17.967], [-1.961, 5.402, -17.952], [-4.623, 3.975, -17.95], [-12.655, 5.399, -17.934], [-9.966, 1.115, -17.94], [-4.626, 1.129, -17.922], [-12.628, 2.564, -17.864], [-9.068, 5.326, -16.816], [-6.325, 3.966, -16.812], [-0.982, 4.041, -16.796], [-14.442, 5.418, -16.754], [-6.292, 1.104, -16.809], [-0.992, 1.127, -16.746], [-9.03, 2.501, -16.784], [-14.283, 2.563, -16.74], [-3.669, 5.402, -16.735], [-11.711, 4.04, -16.689], [-3.673, 2.534, -16.692], [-11.686, 1.132, -16.646], [-15.318, 3.937, -16.244], [-7.227, 2.525, -16.301], [-7.347, 5.385, -16.29], [-1.902, 2.627, -16.201], [-15.296, 1.203, -16.197], [-9.962, 3.92, -16.164], [-1.941, 5.39, -16.16], [-12.777, 5.459, -16.147], [-4.652, 3.972, -16.12], [-9.932, 1.048, -16.119], [-12.583, 2.598, -16.023], [-4.597, 1.119, -16.054], [-8.168, 3.894, -15.534], [-5.687, 5.367, -15.485], [-8.145, 1.154, -15.528], [-0.177, 2.598, -15.43], [-13.614, 4.021, -15.365], [-2.837, 3.973, -15.364], [-5.771, 2.496, -14.404], [-10.619, 2.421, -14.273], [-13.774, 1.252, -14.237], [-0.122, 5.383, -14.247], [-2.277, 1.35, -14.152], [-11.263, 5.171, -14.182], [-8.521, 5.226, -14.12], [-4.077, 5.322, -13.995], [-13.909, 2.757, -12.199], [-15.984, 4.158, -12.154], [-1.98, 2.754, -12.061], [-6.001, 2.905, -12.014], [-8.085, 4.232, -11.938], [-12.024, 4.368, -11.964], [-10.127, 2.885, -11.869], [-3.959, 4.238, -11.865], [-14.054, 1.453, -10.077], [-6.009, 1.408, -10.053], [-1.945, 1.393, -10.022], [-10.049, 1.379, -9.973], [-15.997, 5.605, -10.103], [-8.029, 5.688, -9.986], [-12.085, 5.709, -9.952], [-3.964, 5.71, -9.943], [-6.013, 2.827, -8.031], [-14.055, 2.822, -8.03], [-1.969, 2.836, -8.024], [-10.029, 2.848, -8.01], [-16.025, 4.267, -8.033], [-8.013, 4.25, -8.008], [-12.05, 4.24, -8.003], [-3.999, 4.235, -7.997], [-12.029, 0.0, -6.015], [-14.034, 1.418, -6.015], [-8.019, 0.0, -6.015], [-10.024, 1.418, -6.015], [-4.01, 0.0, -6.015], [-6.015, 1.418, -6.015], [0.0, 0.0, -6.015], [-2.005, 1.418, -6.015], [-10.024, 2.835, -4.01], [-12.029, 4.253, -4.01], [-6.015, 2.835, -4.01], [-8.019, 4.253, -4.01], [-2.005, 2.835, -4.01], [-4.01, 4.253, -4.01], [-14.034, 2.835, -4.01], [0.0, 4.253, -4.01], [-8.019, 0.0, -2.005], [-10.024, 1.418, -2.005], [-4.01, 0.0, -2.005], [-6.015, 1.418, -2.005], [0.0, 0.0, -2.005], [-2.005, 1.418, -2.005], [-12.029, 0.0, -2.005], [-14.034, 1.418, -2.005], [-6.015, 2.835, 0.0], [-8.019, 4.253, 0.0], [-2.005, 2.835, 0.0], [-4.01, 4.253, 0.0], [-14.034, 2.835, 0.0], [0.0, 4.253, 0.0], [-10.024, 2.835, 0.0], [-12.029, 4.253, 0.0], [-4.01, 0.0, 2.005], [-6.015, 1.418, 2.005], [0.0, 0.0, 2.005], [-2.005, 1.418, 2.005], [-12.029, 0.0, 2.005], [-14.034, 1.418, 2.005], [-8.019, 0.0, 2.005], [-10.024, 1.418, 2.005], [-2.005, 2.835, 4.01], [-4.01, 4.253, 4.01], [-14.034, 2.835, 4.01], [0.0, 4.253, 4.01], [-10.024, 2.835, 4.01], [-12.029, 4.253, 4.01], [-6.015, 2.835, 4.01], [-8.019, 4.253, 4.01], [0.0, 0.0, 6.015], [-2.005, 1.418, 6.015], [-12.029, 0.0, 6.015], [-14.034, 1.418, 6.015], [-8.019, 0.0, 6.015], [-10.024, 1.418, 6.015], [-4.01, 0.0, 6.015], [-6.015, 1.418, 6.015], [-12.074, 4.212, 7.974], [-8.027, 4.216, 7.994], [-3.964, 4.301, 8.049], [-5.961, 2.933, 7.923], [-0.028, 4.269, 8.082], [-10.056, 2.857, 7.984], [-14.079, 2.82, 8.022], [-2.013, 2.798, 8.076], [-7.989, 5.739, 9.879], [-6.03, 1.484, 9.835], [-12.022, 5.587, 9.967], [-10.05, 1.351, 9.896], [-4.104, 5.649, 10.125], [-14.006, 1.4, 10.026], [-0.028, 5.697, 10.132], [-2.072, 1.448, 10.181], [-13.779, 2.642, 12.104], [-6.446, 2.162, 12.108], [-11.792, 4.328, 12.106], [-15.714, 4.43, 12.235], [-4.431, 4.38, 12.27], [-1.943, 2.748, 12.296], [-10.192, 1.705, 12.268], [-7.634, 5.517, 12.332], [-8.356, 2.981, 12.945], [-2.03, 5.733, 13.412], [-4.583, 1.517, 13.406], [-12.91, 5.97, 13.397], [-15.414, 1.512, 13.434], [-9.984, 4.411, 13.674], [-13.717, 4.441, 13.975], [-5.641, 5.776, 14.02], [-8.273, 1.616, 14.075], [-11.079, 5.805, 14.128], [-0.264, 2.927, 14.211], [-2.929, 4.331, 14.199], [-5.445, 2.964, 14.168], [-0.321, 5.788, 14.203], [-8.286, 4.306, 14.245], [-11.053, 3.04, 14.221], [-13.745, 1.547, 14.319], [-2.925, 1.378, 14.296], [-6.512, 4.336, 14.674], [-9.257, 5.866, 14.715], [-6.537, 1.571, 14.684], [-14.594, 3.058, 14.765], [-11.981, 1.597, 14.756], [-14.65, 5.749, 14.767], [-3.964, 5.681, 14.756], [-1.215, 4.321, 14.777], [-12.054, 4.408, 14.757], [-9.307, 2.903, 14.806], [-1.222, 1.548, 14.823], [-3.789, 2.893, 14.787], [-5.634, 5.792, 15.87], [-8.308, 1.557, 15.9], [-13.673, 4.398, 15.887], [-10.991, 5.818, 15.939], [-0.283, 2.963, 16.003], [-8.314, 4.376, 16.008], [-2.948, 4.354, 16.0], [-0.286, 5.785, 16.002], [-5.607, 2.954, 15.96], [-10.988, 2.968, 16.002], [-2.938, 1.537, 16.043], [-13.665, 1.559, 16.073], [-9.246, 5.817, 16.528], [-6.572, 1.534, 16.508], [-6.57, 4.385, 16.517], [-14.587, 2.989, 16.592], [-11.932, 4.4, 16.536], [-11.92, 1.555, 16.602], [-3.895, 5.781, 16.571], [-1.218, 4.375, 16.609], [-14.604, 5.786, 16.608], [-9.249, 2.951, 16.601], [-3.883, 2.956, 16.607], [-1.216, 1.55, 16.64], [-7.502, 5.801, 17.144], [-7.486, 2.957, 17.161], [-10.18, 1.539, 17.173], [-12.856, 5.8, 17.192], [-10.178, 4.399, 17.167], [-12.849, 2.982, 17.191], [-15.512, 1.556, 17.221], [-2.159, 5.79, 17.222], [-15.535, 4.383, 17.212], [-2.157, 2.963, 17.223], [-4.837, 1.531, 17.177], [-4.84, 4.377, 17.173], [-9.22, 2.967, 18.393], [-9.218, 5.801, 18.353], [-11.894, 4.383, 18.373], [-14.568, 2.961, 18.41], [-11.901, 1.548, 18.4], [-14.57, 5.806, 18.416], [-1.203, 4.381, 18.421], [-3.878, 2.963, 18.41], [-1.202, 1.547, 18.438], [-3.872, 5.799, 18.396], [-6.55, 4.379, 18.349], [-6.547, 1.548, 18.349], [-10.151, 4.386, 18.979], [-10.154, 1.544, 18.982], [-12.831, 5.799, 19.014], [-15.504, 4.381, 19.033], [-12.828, 2.967, 19.013], [-15.5, 1.546, 19.032], [-2.134, 5.797, 19.03], [-4.815, 4.382, 19.003], [-2.139, 2.965, 19.03], [-4.81, 1.544, 19.009], [-7.478, 5.799, 18.966], [-7.482, 2.964, 18.978], [-8.411, 1.543, 19.598], [-8.412, 4.385, 19.592], [-11.085, 2.967, 19.604], [-13.762, 1.549, 19.64], [-11.089, 5.798, 19.604], [-13.764, 4.382, 19.642], [-0.399, 2.966, 19.645], [-3.077, 1.546, 19.628], [-0.397, 5.798, 19.647], [-3.08, 4.383, 19.629], [-5.75, 2.963, 19.61], [-5.752, 5.8, 19.612], [-10.132, 4.377, 20.795], [-10.132, 1.544, 20.797], [-12.816, 5.801, 20.827], [-15.476, 4.386, 20.846], [-12.817, 2.96, 20.826], [-15.477, 1.55, 20.848], [-2.109, 5.806, 20.838], [-4.794, 4.386, 20.816], [-2.114, 2.968, 20.837], [-4.792, 1.548, 20.818], [-7.454, 5.798, 20.792], [-7.456, 2.962, 20.798], [-11.07, 5.795, 21.418], [-11.073, 2.958, 21.416], [-13.746, 1.545, 21.46], [-0.369, 5.804, 21.454], [-13.742, 4.384, 21.465], [-0.372, 2.969, 21.454], [-3.053, 1.55, 21.435], [-5.728, 5.805, 21.436], [-3.054, 4.391, 21.437], [-5.727, 2.964, 21.429], [-8.387, 1.544, 21.414], [-8.391, 4.38, 21.402], [-9.326, 2.96, 22.01], [-9.327, 5.796, 22.01], [-11.997, 4.375, 22.025], [-14.672, 2.966, 22.083], [-12.0, 1.542, 22.032], [-14.672, 5.797, 22.097], [-1.308, 4.388, 22.053], [-3.988, 2.969, 22.026], [-1.31, 1.552, 22.058], [-3.99, 5.806, 22.051], [-6.655, 4.382, 22.046], [-6.656, 1.549, 22.057], [-11.044, 5.787, 23.221], [-11.046, 2.944, 23.218], [-13.733, 1.54, 23.277], [-0.329, 5.815, 23.278], [-13.734, 4.382, 23.28], [-0.339, 2.976, 23.276], [-3.018, 1.555, 23.245], [-5.701, 5.804, 23.257], [-3.018, 4.401, 23.248], [-5.705, 2.966, 23.25], [-8.346, 1.538, 23.236], [-8.352, 4.372, 23.231]]}}], "notes_on_the_results": {"notes": ["the chemical potentials given are in the middle of the range that the two crystals allow; the search could add or remove atoms at those, as if from a reservoir, and the interface energy includes what that gained; had the two crystals been their only source, with pure elements left over, the same cells would give about 1.4 J/m², or less if those elements reacted in turn", "at electron barriers under 0.23 eV the Fermi level is inside r²SCAN's own conduction band, whose electrons may hold the barrier up", "the calculated gap is 0.2 to 0.4 eV narrower than the measured one"]}, "run_times": ["structure search with the learned potential PET-MAD, 4 runs (158 to 316 atoms): 923 to 2,050 s each on 16 vCPUs (AMD EPYC, Intel Xeon).", "r²SCAN relaxation in our DFT code (240 atoms): 200 s on 16 vCPUs (AMD EPYC).", "r²SCAN single point in our DFT code (240 atoms): 416 s on 60 vCPUs (AMD EPYC).", "r²SCAN relaxation in our DFT code (316 atoms): 434 s on 60 vCPUs (AMD EPYC).", "r²SCAN single point in our DFT code (316 atoms): 315 s on 60 vCPUs (AMD EPYC)."]}